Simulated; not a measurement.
{"formula": "YPt2Zn", "space_group": "Pnma", "property": "orbital make-up of the electronic states", "method": {"name": "r²SCAN, with Löwdin's projections of the states", "program": "our DFT code", "known_error": "In our tests on 61 crystals, our DFT code and VASP agreed within 0.05 eV on a centre and 1 point on a share nine times in ten, but another choice of orbitals often changes a share by 10 to 60% of itself, and typically moves a centre by 0.1 eV, or by 0.3 for an early metal's d and 0.7 for a metal's p."}, "notes": ["Our DFT code projects the states on free atoms' orbitals, made orthogonal by Löwdin's method, and our own script averages over energy, so counts and shares are approximate.", "A shell's centre is the mean energy of the middle 80% of its filled states, over all its element's atoms, and its marks are the means around their 10% and 90% points. Its count includes its share of the bonds, so a formally empty shell has one too.", "In our tests against measurement (in arXiv:1505.05245 and arXiv:2007.11150), r²SCAN put the d states of Zn and Cd 1.6 to 3.2 eV too high.", "Energies are from the Fermi level, and states are counted down to −12 eV, or −17 for Y 4d and Zn 3d. A shell may have gaps between its marks, so its centre is a mean and needn't be a level. Weight in a distant band can pull a mark far out, and the centre too.", "Densities of states are of both spins, and are converged to about 5%, except beside narrow peaks and in dips. Those at the Fermi level are averaged over about 0.1 eV, so beside a steep edge they take in its tail.", "The rest of the states lies in shells that aren't named, such as most elements' outer s, or in no orbital, as between the atoms. Most metals' empty p shells aren't projected on, so their neighbours' counts and shares take in part of that weight.", "The d shell of Y is wide enough to take in part of the neighbours' states, so its weight in the filled states and at the Fermi level can be too high.", "These states are calculated without spin–orbit coupling, which would split Pt 5d."], "structure": {"cell": {"a": 7.203, "b": 7.107, "c": 5.616}, "sites": [["Y", "4c", 0.0273, 0.25, 0.1427], ["Pt", "8d", 0.1874, 0.0486, 0.5841], ["Zn", "4c", 0.388, 0.25, 0.8535]], "relaxed_in": "r²SCAN", "starting_structure": "a calculated one from the Alexandria database"}, "values": {"filled_shells": {"Y 4d": {"electrons_per_atom": 2.1, "centre_eV": -2.98, "lower_mark_eV": -6.0, "upper_mark_eV": -0.4}, "Pt 5d": {"electrons_per_atom": 9.2, "centre_eV": -3.15, "lower_mark_eV": -5.0, "upper_mark_eV": -1.5}, "Zn 3d": {"electrons_per_atom": 9.9, "centre_eV": -7.39, "lower_mark_eV": -7.6, "upper_mark_eV": -6.5}}, "states_at_the_fermi_level_per_eV_per_atom": 0.46, "mean_states_per_eV_per_atom_in_ranges_from_the_fermi_level": {"−1.5 to 0 eV": 0.54, "−0.3 to 0 eV": 0.48, "0 to 0.3 eV": 0.42, "0 to 1.5 eV": 0.41}, "shares_at_the_fermi_level_percent": {"Y 4d": 40, "Pt 5d": 21, "Zn 3d": 1, "the rest": 39}, "states_at_the_fermi_level_per_eV_per_atom_of_its_element": {"Y 4d": 0.74, "Pt 5d": 0.19, "Zn 3d": 0.015}}, "ground_state": {"method": "r²SCAN", "program": "our DFT code", "energy_above_hull_meV_per_atom": 60, "magnetic_order": "none"}, "notes_on_the_results": {"notes": ["Within 1.5 eV of the Fermi level the density of states, per eV and atom and averaged over about 0.1 eV, is highest (1.03) at −1.40 eV. Within 1.5 eV of the Fermi level it is lowest (0.28) at −0.55 eV."]}, "run_times": {"this_property": ["Our DFT code, r²SCAN single point with density of states (16 atoms, 175 k-points, 1,080-point k-mesh for the density of states): 37 s on 16 vCPUs (AMD EPYC)."]}}